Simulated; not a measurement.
{"formula": "ZrP2Se7", "space_group": "Fddd", "property": "spin–orbit splittings at the band edges", "method": {"name": "r²SCAN with spin–orbit coupling", "program": "dft", "known_error": "In our tests on 11 semiconductors with no atom heavier than tellurium, r²SCAN's split-off energies were typically 5% under the measured ones (in Carrier and Wei, arXiv:cond-mat/0403409), while its gaps are usually too narrow, and its spin splittings have had only one test against measurement (Sakano et al., arXiv:1205.3005)."}, "notes": ["The bands, and so the gap, were made self-consistent with spin–orbit coupling, with no atom moved.", "The crystal has an inversion, which with time reversal keeps every level twofold, so no band's spins are split.", "Coordinates of k are in the reciprocal axes of the conventional cell.", "The remaining notes are on the crystal's structure and ground state.", "The gap in r²SCAN+rVV10 is typically 20 to 30% too narrow, by our tests."], "structure": {"origin_choice": 2, "cell": {"a": 8.99, "b": 15.552, "c": 31.516}, "sites": [["Zr", "16g", 0.125, 0.125, 0.0163], ["P", "32h", 0.1193, 0.3186, 0.0683], ["Se", "16f", 0.125, 0.4084, 0.125], ["Se", "32h", 0.0355, 0.2872, 0.4225], ["Se", "32h", 0.0794, 0.0027, 0.9486], ["Se", "32h", 0.0861, 0.3425, 0.7347]], "relaxed_in": "r²SCAN+rVV10", "starting_structure": "a guess, made by putting other elements into another crystal's structure, and relaxing or resizing it with learned potentials"}, "values": {"r²SCAN_gap_without_the_coupling_eV": 1.25, "r²SCAN_gap_with_the_coupling_eV": 1.23, "valence_top_at": "Γ", "conduction_bottom_at": "near k = (0.17, 1, 1)", "valence_spin_splitting_meV": 0, "valence_spin_splitting_coefficient_α_eV_Å": 0, "conduction_spin_splitting_meV": 0, "conduction_spin_splitting_coefficient_α_eV_Å": 0}, "ground_state": {"method": "r²SCAN+rVV10", "program": "dft", "energy_above_hull_meV_per_atom": 5, "magnetic_order": "none"}, "notes_on_the_results": {"notes": ["Without the coupling, neither edge is a threefold level that lies clear of the other bands, so no split-off energy is given."]}, "run_times": {"this_property": ["r²SCAN single point (40 atoms, 15 k-points): 21 s on 4 vCPUs (AMD EPYC).", "r²SCAN single point (40 atoms, 48 k-points): 20 s on 16 vCPUs (Intel Xeon).", "r²SCAN single point with band energies, 3 runs (40 atoms, 15 k-points): from 18 s (bands at 22 k-points) to 30 s (bands at 25 k-points) on 16 vCPUs, summing to 70 s.", "r²SCAN+SOC single point with band energies (40 atoms, 15 k-points, with a search for the band edges over many further k-points): 2.6 min on 16 vCPUs (Intel Xeon).", "Together these used 68 vCPU-minutes."]}}